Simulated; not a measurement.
{"material": "amorphous Ga₀.₈Sn₀.₂O₁.₆ on GaN", "family": "amorphous insulators on GaN and silicon carbide", "design": {"channel": "GaN", "host": "Ga", "guest": "Sn", "share": 0.2, "nitrogen": 0}, "what": "one cell of amorphous Ga₀.₈Sn₀.₂O₁.₆", "formula": "Ga36Sn9O72", "method": "Quenched from the melt with the learned potential PET-MAD, which also gave the vibrations, and relaxed with its cell in r²SCAN (our DFT code). The gap with vibrations is from one snapshot, so its difference from the gap at rest is noisy. A gap is at Γ. It passes over one filled level for every 20 anions, and up to as many empty ones that are spread over fewer than ten atoms. The optical permittivity is from r²SCAN in VASP.", "check_against_measurements": {"summary": "Barriers for holes were compared with 18 photoemission values from three groups, mostly of simple oxides on GaN. A change of insulator within one group's values was 0.63 eV off, against 1.03 eV for predicting no change, but among the metal oxides alone it was hardly better than predicting no change. Barriers for electrons failed the same check (1.6 eV off, no better than no change), and oxynitrides, the interface's own dipole and the other properties are unchecked.", "properties": {"barrier for holes": {"bar": "missed, with an error in a change of 0.63 eV, where 0.5 was allowed and predicting no change gives 1.03", "least_change_taken_as_resolved": "0.65 eV"}}, "failed": {"barrier for electrons": "an error in a change of 1.63 eV, against a bar of 0.50 and 1.60 for predicting no change"}}, "known_limit": "Against 12 measured cases on GaN and SiC, ten of this method's conduction edges were within about 0.8 eV, as often high as low. MgO's was about 3 eV too low, and that of an oxide of Al and Ti 1.5 eV too high. So a change in the barrier for electrons between insulators was no better than predicting none.", "caveats": ["By our own rule, a cell is partly crystallised if its cations' strongest Bragg peak is over half a perfect crystal's. Glassy ones have 0.15 to 0.4 of it, and some lie between.", "The hybrid's gaps of these glasses can miss those of real films by about 2 eV either way. Silica's is 9.9 eV against a measured 8.9 (Afanas'ev and Stesmans, 2000), and MgO's barriers on GaN are 2.3 eV for holes and 0.1 for electrons, against a measured 1.2 and 2.8 (Supardan and colleagues, 2019)."], "quench_ps": 15.0, "partly_crystallised": false, "density_g_cm3": 5.389, "optical_permittivity_zz": 3.679, "gap_ev": {"r2scan": 2.14, "hse06": 3.257, "dielectric_dependent_pbe0": 4.209, "dielectric_dependent_pbe0_with_vibrations": 4.004}, "cations": {"Ga": {"anions_around": 4.583, "median_bond_angstrom": 1.896}, "Sn": {"anions_around": 5.444, "median_bond_angstrom": 2.042}}, "largest_force_left_ev_angstrom": 0.041, "structure_from_learned_potential": {"lattice_angstrom": [[11.355, 0.0, 0.0], [0.0, 11.355, 0.0], [0.0, 0.0, 11.355]], "sites_fractional": [["O", 0.05, 0.3055, 0.489], ["O", 0.2829, 0.0579, 0.2782], ["O", 0.3403, 0.8267, 0.7424], ["O", 0.1754, 0.7762, 0.2888], ["Ga", 0.1351, 0.5865, 0.5355], ["O", 0.5351, 0.2301, 0.9055], ["O", 0.5334, 0.1112, 0.1721], ["Ga", 0.9158, 0.3932, 0.5028], ["Ga", 0.8313, 0.1018, 0.886], ["Ga", 0.6708, 0.7677, 0.4928], ["O", 0.2088, 0.5483, 0.3931], ["Ga", 0.5933, 0.022, 0.4765], ["Ga", 0.1351, 0.862, 0.4875], ["O", 0.7962, 0.4459, 0.0869], ["Ga", 0.1745, 0.308, 0.5984], ["O", 0.0666, 0.9691, 0.3715], ["Ga", 0.0956, 0.6625, 0.1971], ["Ga", 0.9007, 0.6913, 0.5461], ["Ga", 0.0472, 0.1415, 0.4336], ["Ga", 0.8544, 0.9684, 0.3793], ["O", 0.607, 0.7037, 0.3553], ["O", 0.8252, 0.7119, 0.9224], ["O", 0.3277, 0.2444, 0.0443], ["O", 0.6014, 0.6978, 0.6245], ["Ga", 0.9873, 0.7188, 0.8999], ["Ga", 0.0831, 0.4918, 0.7922], ["O", 0.3168, 0.3587, 0.517], ["O", 0.5351, 0.0063, 0.7944], ["O", 0.0909, 0.6559, 0.7886], ["O", 0.463, 0.1092, 0.4379], ["O", 0.1288, 0.0911, 0.1256], ["Ga", 0.481, 0.4766, 0.1309], ["O", 0.5497, 0.3049, 0.6596], ["Sn", 0.8168, 0.5712, 0.2972], ["Sn", 0.5868, 0.7476, 0.1932], ["O", 0.7812, 0.6177, 0.4608], ["Ga", 0.3106, 0.6642, 0.3063], ["Ga", 0.3176, 0.3552, 0.9205], ["O", 0.3389, 0.6956, 0.9542], ["O", 0.8442, 0.0498, 0.7387], ["O", 0.1942, 0.8845, 0.0828], ["O", 0.5534, 0.4531, 0.5123], ["O", 0.543, 0.8774, 0.5179], ["O", 0.6575, 0.1287, 0.5759], ["O", 0.6865, 0.9982, 0.3434], ["Ga", 0.4924, 0.2149, 0.0526], ["Sn", 0.401, 0.772, 0.5812], ["O", 0.4209, 0.5795, 0.7348], ["O", 0.1728, 0.3474, 0.2498], ["O", 0.819, 0.2574, 0.894], ["O", 0.4249, 0.9361, 0.978], ["O", 0.9925, 0.3122, 0.0914], ["Sn", 0.4235, 0.4331, 0.6425], ["Ga", 0.7102, 0.3398, 0.2229], ["Sn", 0.7374, 0.5913, 0.015], ["O", 0.974, 0.5334, 0.5552], ["Sn", 0.9552, 0.1395, 0.1377], ["O", 0.3683, 0.2792, 0.2808], ["O", 0.5645, 0.3394, 0.1341], ["O", 0.1689, 0.4649, 0.6574], ["O", 0.1934, 0.1317, 0.511], ["Ga", 0.1831, 0.076, 0.697], ["Ga", 0.243, 0.2045, 0.1882], ["O", 0.3545, 0.0759, 0.6802], ["Ga", 0.8177, 0.1397, 0.6153], ["O", 0.8152, 0.8411, 0.4723], ["O", 0.2282, 0.7085, 0.5995], ["O", 0.9014, 0.0852, 0.4858], ["O", 0.944, 0.4839, 0.8695], ["O", 0.1891, 0.4564, 0.9183], ["O", 0.6584, 0.4917, 0.2796], ["O", 0.6379, 0.266, 0.3622], ["O", 0.4143, 0.4758, 0.9817], ["O", 0.8654, 0.3965, 0.3364], ["Ga", 0.1689, 0.9467, 0.2356], ["Ga", 0.3138, 0.0501, 0.4401], ["Ga", 0.8974, 0.3674, 0.9694], ["Ga", 0.288, 0.4077, 0.3536], ["O", 0.3532, 0.3166, 0.7677], ["O", 0.1164, 0.2186, 0.7174], ["Ga", 0.2194, 0.5927, 0.0018], ["Ga", 0.5397, 0.5535, 0.3903], ["O", 0.41, 0.6561, 0.4482], ["Ga", 0.3434, 0.8235, 0.0597], ["O", 0.4091, 0.7696, 0.2024], ["Ga", 0.0121, 0.372, 0.2474], ["O", 0.1254, 0.9285, 0.6415], ["O", 0.5643, 0.6139, 0.0777], ["O", 0.7789, 0.2002, 0.1621], ["Ga", 0.6434, 0.3025, 0.5239], ["Sn", 0.4852, 0.1741, 0.7518], ["O", 0.8725, 0.989, 0.2134], ["Ga", 0.3723, 0.9641, 0.8197], ["O", 0.988, 0.5555, 0.2504], ["O", 0.07, 0.8565, 0.8684], ["Sn", 0.7003, 0.0379, 0.1645], ["O", 0.7106, 0.0332, 0.98], ["O", 0.2246, 0.0328, 0.8583], ["O", 0.7668, 0.6878, 0.1699], ["O", 0.9982, 0.2041, 0.2934], ["Ga", 0.1685, 0.7963, 0.7371], ["O", 0.5859, 0.7753, 0.877], ["O", 0.3003, 0.8913, 0.4731], ["O", 0.2395, 0.5899, 0.1632], ["Ga", 0.1142, 0.9823, 0.9669], ["O", 0.9614, 0.0551, 0.9806], ["Ga", 0.4751, 0.6127, 0.8884], ["Ga", 0.5009, 0.1999, 0.3084], ["O", 0.6436, 0.5581, 0.8639], ["O", 0.0422, 0.7302, 0.4837], ["O", 0.068, 0.6628, 0.0338], ["Sn", 0.7045, 0.7008, 0.7685], ["O", 0.8556, 0.7272, 0.6948], ["O", 0.6229, 0.8876, 0.1079], ["O", 0.8008, 0.3066, 0.5761], ["O", 0.4189, 0.5132, 0.2785], ["Ga", 0.589, 0.93, 0.9354]]}, "structure_after_r2scan": {"lattice_angstrom": [[11.243, 0.032, 0.196], [0.032, 11.635, -0.122], [0.196, -0.122, 11.148]], "sites_fractional": [["O", 0.0509, 0.306, 0.5091], ["O", 0.2802, 0.0557, 0.2807], ["O", 0.3426, 0.833, 0.7447], ["O", 0.1754, 0.7776, 0.2935], ["Ga", 0.1338, 0.5893, 0.5483], ["O", 0.5306, 0.2204, 0.8846], ["O", 0.5373, 0.1129, 0.1637], ["Ga", 0.9179, 0.397, 0.5076], ["Ga", 0.8376, 0.1009, 0.8847], ["Ga", 0.6727, 0.7677, 0.4804], ["O", 0.2063, 0.5493, 0.4008], ["Ga", 0.5957, 0.0186, 0.4717], ["Ga", 0.1312, 0.8661, 0.4888], ["O", 0.7906, 0.4346, 0.0913], ["Ga", 0.1744, 0.3172, 0.6262], ["O", 0.0579, 0.9636, 0.3724], ["Ga", 0.0915, 0.6669, 0.2043], ["Ga", 0.8983, 0.6922, 0.5368], ["Ga", 0.0477, 0.1518, 0.446], ["Ga", 0.8699, 0.9678, 0.3747], ["O", 0.6124, 0.6975, 0.3404], ["O", 0.8269, 0.7198, 0.9162], ["O", 0.327, 0.2461, 0.0429], ["O", 0.5881, 0.7076, 0.6177], ["Ga", 0.9884, 0.7427, 0.9159], ["Ga", 0.0669, 0.5107, 0.8123], ["O", 0.309, 0.3688, 0.5252], ["O", 0.546, 0.9893, 0.7927], ["O", 0.0723, 0.6666, 0.791], ["O", 0.4651, 0.1031, 0.4352], ["O", 0.1346, 0.0941, 0.1231], ["Ga", 0.4799, 0.4696, 0.1271], ["O", 0.5404, 0.2983, 0.6442], ["Sn", 0.8112, 0.5628, 0.2903], ["Sn", 0.5933, 0.7348, 0.1735], ["O", 0.7762, 0.6187, 0.457], ["Ga", 0.3076, 0.6632, 0.3073], ["Ga", 0.3027, 0.3555, 0.9218], ["O", 0.3394, 0.6947, 0.955], ["O", 0.8481, 0.0552, 0.7323], ["O", 0.1954, 0.887, 0.0844], ["O", 0.5523, 0.4664, 0.5168], ["O", 0.5438, 0.8765, 0.5013], ["O", 0.6507, 0.1105, 0.593], ["O", 0.6983, 0.0091, 0.3424], ["Ga", 0.4925, 0.2096, 0.0388], ["Sn", 0.4044, 0.775, 0.5798], ["O", 0.4306, 0.5719, 0.7466], ["O", 0.1763, 0.3537, 0.2476], ["O", 0.8207, 0.2545, 0.8858], ["O", 0.4259, 0.9378, 0.9833], ["O", 0.9965, 0.3092, 0.0933], ["Sn", 0.4212, 0.4302, 0.652], ["Ga", 0.702, 0.3353, 0.2119], ["Sn", 0.768, 0.5744, 0.9905], ["O", 0.9664, 0.5389, 0.5566], ["Sn", 0.96, 0.1421, 0.1436], ["O", 0.3641, 0.2733, 0.2903], ["O", 0.5611, 0.3336, 0.1218], ["O", 0.1472, 0.4709, 0.6727], ["O", 0.1918, 0.1216, 0.5169], ["Ga", 0.1894, 0.077, 0.6961], ["Ga", 0.2435, 0.2051, 0.1924], ["O", 0.3678, 0.0722, 0.6757], ["Ga", 0.8123, 0.1472, 0.6151], ["O", 0.8209, 0.8338, 0.4447], ["O", 0.2376, 0.6999, 0.6141], ["O", 0.8985, 0.0902, 0.4835], ["O", 0.9211, 0.489, 0.8962], ["O", 0.1722, 0.4613, 0.9301], ["O", 0.6548, 0.4822, 0.2812], ["O", 0.6333, 0.2667, 0.3594], ["O", 0.3992, 0.4741, 0.9853], ["O", 0.8708, 0.3981, 0.3425], ["Ga", 0.1698, 0.945, 0.239], ["Ga", 0.3162, 0.0427, 0.4421], ["Ga", 0.8943, 0.3525, 0.9776], ["Ga", 0.2859, 0.4099, 0.359], ["O", 0.3282, 0.3266, 0.763], ["O", 0.1138, 0.2126, 0.7288], ["Ga", 0.2241, 0.5927, 0.0075], ["Ga", 0.5347, 0.5579, 0.3878], ["O", 0.4093, 0.6621, 0.4413], ["Ga", 0.345, 0.8225, 0.0593], ["O", 0.4139, 0.7614, 0.1951], ["Ga", 0.0159, 0.3759, 0.249], ["O", 0.128, 0.9289, 0.6467], ["O", 0.5677, 0.597, 0.0638], ["O", 0.7814, 0.1974, 0.1605], ["Ga", 0.6413, 0.3281, 0.5136], ["Sn", 0.5193, 0.1488, 0.7259], ["O", 0.8819, 0.9914, 0.2049], ["Ga", 0.3785, 0.9679, 0.8212], ["O", 0.9863, 0.5556, 0.248], ["O", 0.0774, 0.867, 0.8759], ["Sn", 0.7054, 0.0353, 0.1624], ["O", 0.7131, 0.0304, 0.9768], ["O", 0.2326, 0.0403, 0.8592], ["O", 0.7718, 0.6693, 0.1529], ["O", 0.0108, 0.2076, 0.2991], ["Ga", 0.1709, 0.7989, 0.7398], ["O", 0.5809, 0.7685, 0.8864], ["O", 0.2994, 0.8877, 0.4724], ["O", 0.2354, 0.5903, 0.17], ["Ga", 0.1226, 0.9934, 0.9721], ["O", 0.967, 0.0652, 0.9787], ["Ga", 0.4803, 0.6072, 0.8998], ["Ga", 0.4985, 0.195, 0.3067], ["O", 0.658, 0.5556, 0.8494], ["O", 0.0495, 0.7315, 0.4991], ["O", 0.0694, 0.6735, 0.0393], ["Sn", 0.6937, 0.7037, 0.7617], ["O", 0.8327, 0.7519, 0.6748], ["O", 0.6301, 0.8837, 0.1105], ["O", 0.793, 0.3084, 0.5725], ["O", 0.4165, 0.5058, 0.279], ["Ga", 0.5914, 0.9238, 0.9399]]}, "run_times": ["r²SCAN and HSE06 on the channel's crystal in our DFT code (4 atoms): 11 s on 16 vCPUs (Intel Xeon).", "melt, quench and vibrations of the glass with PET-MAD, 6 runs (117 atoms): 2,495 to 3,438 s each on 4 vCPUs (AMD EPYC).", "r²SCAN relaxation of the glass in our DFT code, 6 runs (117 atoms): 201 to 480 s each on 16 vCPUs (AMD EPYC, Intel Xeon).", "levels of the glass in our DFT code, once with HSE06 and twice with dielectric-dependent PBE0, 6 runs (117 atoms): 393 to 730 s each on 16 vCPUs (AMD EPYC, Intel Xeon).", "melt and quench of the insulator on the channel with PET-MAD, 10 runs (307 atoms): 1,195 to 2,405 s each on 16 vCPUs (AMD EPYC, Intel Xeon).", "r²SCAN relaxation of the stack in our DFT code, 10 runs (397 atoms): 407 to 782 s each on 16 vCPUs (AMD EPYC, Intel Xeon)."]}